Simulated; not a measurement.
{"formula": "HgBrF5", "space_group": "C2/c", "property": "spin–orbit splittings at the band edges", "method": {"name": "r²SCAN with spin–orbit coupling", "program": "dft", "known_error": "In our tests on 11 semiconductors with no atom heavier than tellurium, r²SCAN's split-off energies were typically 5% under the measured ones (in Carrier and Wei, arXiv:cond-mat/0403409), while its gaps are usually too narrow, and its spin splittings have had only one test against measurement (Sakano et al., arXiv:1205.3005)."}, "notes": ["The bands, and so the gap, were made self-consistent with spin–orbit coupling, with no atom moved.", "The crystal has an inversion, which with time reversal keeps every level twofold, so no band's spins are split.", "Coordinates of k are in the reciprocal axes of the conventional cell.", "The remaining notes are on the crystal's structure and ground state.", "The gap of a halide in r²SCAN+rVV10 is typically 25 to 35% too narrow, by our tests."], "values": {"r²SCAN_gap_without_the_coupling_eV": 2.31, "r²SCAN_gap_with_the_coupling_eV": 2.28, "valence_top_at": "zone-boundary point k = (0, 1, 0)", "conduction_bottom_at": "Γ", "valence_spin_splitting_meV": 0, "valence_spin_splitting_coefficient_α_eV_Å": 0, "conduction_spin_splitting_meV": 0, "conduction_spin_splitting_coefficient_α_eV_Å": 0}, "structure": {"cell": {"a": 6.313, "b": 7.314, "c": 8.344, "beta": 93.99}, "sites": [["Hg", "4a", 0, 0, 0], ["Br", "4e", 0, 0.4727, 0.25], ["F", "4e", 0, 0.9519, 0.25], ["F", "8f", 0.1395, 0.2879, 0.3751], ["F", "8f", 0.1551, 0.3586, 0.8946]], "relaxed_in": "r²SCAN+rVV10", "starting_structure": "a calculated one from the Alexandria database"}, "ground_state": {"method": "r²SCAN+rVV10", "program": "dft", "energy_above_hull_meV_per_atom": 35, "magnetic_order": "none"}, "notes_on_the_results": {"notes": ["Without the coupling, neither edge is a threefold level that lies clear of the other bands, so no split-off energy is given.", "The remaining notes are on the crystal's structure and ground state.", "The crystal's relaxation began in space group P-1 with 14 atoms in the primitive cell, and ended within 0.03 Å of the higher symmetry of space group C2/c."]}, "run_times": {"this_property": ["r²SCAN single point (14 atoms, 60 k-points): 20 s on 4 vCPUs (Intel Xeon).", "r²SCAN single point (14 atoms, 216 k-points): 28 s on 16 vCPUs (Intel Xeon).", "r²SCAN single point with band energies (14 atoms, 60 k-points, bands at 196 k-points): 13 s on 16 vCPUs (Intel Xeon).", "r²SCAN single point with band energies, 2 runs (14 atoms, 60 k-points): 21 s (bands at 15 k-points) and 23 s (bands at 29 k-points) on 4 vCPUs (Intel Xeon).", "r²SCAN+SOC single point with band energies (14 atoms, 60 k-points, with a search for the band edges over many further k-points): 19 s on 16 vCPUs (Intel Xeon).", "Together these used 20 vCPU-minutes."]}}